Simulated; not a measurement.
{"formula": "Cu2ZnGeS4", "space_group": "I-4", "property": "point defect", "of": {"defect": "N on S's site"}, "method": {"name": "HSE06 supercell at one k-point, with the atoms held where r²SCAN left them after a search in PBEsol, and corrected for its size", "program": "VASP 6.6.1, with our DFT code for the band gap and the permittivities, and pydefect 0.10.1 for the correction", "known_error": "Only two deep acceptors' levels were checked, which were 0.06 and 0.13 eV deeper than measured."}, "notes": ["Charges from +1 to −1 were calculated, in a supercell of 48 atoms whose images lie 9.9 Å apart. There, at one mean-value k-point, away from Γ, VASP relaxed eight defect structures with PBEsol, and then, with r²SCAN, the best at each charge that the defect held. A relaxation stops, often at its first step in the second functional, once it is predicted to gain under 4 meV more in the first or 8 meV in the second, and that gain is counted. One that runs out of steps may have up to 50 meV left. The size correction (after Kumagai and Oba) uses a static permittivity of 10.3 to 10.7 by axis.", "Only the nearest neighbours are listed, so longer bonds may be left out.", "The remaining notes are on the crystal's structure and ground state.", "r²SCAN puts Cu's and Ag's filled d levels too high, so such a compound's gap is typically 0.6 to 1.1 eV too narrow, and can close."], "caution": "Some of these results are doubtful; see the notes after them.", "values": {"host_band_gap_eV": 1.9, "stable_charges": [0, -1], "transition_levels": [{"charges": "0/-1", "above_valence_band_eV": null, "below_conduction_band_eV": null}]}, "structure": {"cell": {"a": 5.308, "c": 10.526}, "sites": [["Cu", "2a", 0, 0, 0], ["Cu", "2c", 0, 0.5, 0.25], ["Zn", "2b", 0, 0, 0.5], ["Ge", "2d", 0, 0.5, 0.75], ["S", "8g", 0.2423, 0.2501, 0.8729]], "relaxed_in": "r²SCAN", "starting_structure": "a calculated one from the Materials Cloud three-dimensional crystals database, as copied in the data set Massive Atomic Diversity"}, "ground_state": {"method": "r²SCAN", "program": "our DFT code", "energy_above_hull_meV_per_atom": 0, "magnetic_order": "none"}, "notes_on_the_results": {"notes": ["VASP then ran HSE06 on two of the defect's structures and on the perfect cell, with the atoms held. Those are the states that were stable in r²SCAN or might become so, and the hybrid hasn't tested any other charge. The valence-band top is the perfect cell's highest level, moved by r²SCAN's step from its k-point to the true top, and the gap of 1.9 eV is HSE06's by our DFT code.", "A carrier that is widely spread in r²SCAN isn't shown to be localised in the hybrid. In so small a cell its exchange with itself and the size correction then make its level too deep, so that isn't settled. In our tests such acceptors came out 0.15 to 0.35 eV deeper than measured.", "As the Fermi level rises through the gap, the defect's charge goes from 0 to −1. (0/−1) isn't settled, and came out 0.41 eV above the valence-band top and 1.49 eV below the conduction-band bottom. No positive state was found to be stable in the gap.", "Counting from the valence-band top, the study from r²SCAN's energies, in the same gap, has (0/−1) at 0.10 eV.", "At a charge of −1, it has 1 Ge at 1.83 Å, 1 Zn at 1.96 Å and 2 Cu at 1.98 to 2.01 Å, where S had 1 Ge at 2.26 Å, 2 Cu at 2.29 Å and 1 Zn at 2.33 Å. At a charge of 0, with one unpaired electron and 72% of the atoms' spin on two Cu and one N, it has 1 Ge at 1.85 Å, 2 Cu at 1.98 Å and 1 Zn at 1.97 Å, where S had 1 Ge at 2.26 Å, 2 Cu at 2.29 Å and 1 Zn at 2.33 Å."]}, "run_times": {"this_property": ["Our DFT code, r²SCAN single point (8 atoms, 75 k-points): 6 s on 4 vCPUs (AMD EPYC).", "Our DFT code, HSE06 single point with band energies (8 atoms, 5×5×5 k-mesh, bands at 1 k-point): 59 s on 16 vCPUs (AMD EPYC).", "Our DFT code, r²SCAN single point with band energies (8 atoms, 128 k-points, bands at 4 k-points): 8 s on 4 vCPUs (AMD EPYC).", "Our DFT code, r²SCAN DFPT Γ-point phonons, permittivity and Born charges with their ground state (8 atoms, 144 k-points, 9×9×9 k-mesh for the density and further k-points of its own for the field's response): 57 s on 16 vCPUs (AMD EPYC).", "pydefect, finite-size charge corrections, 8 runs: 2 to 3 s each on 4 vCPUs, summing to 19 s.", "Its runs, timed or not, include those on the perfect crystal, and the semilocal search for the defect's structures."]}}